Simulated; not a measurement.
{"formula": "Cu3Ni(OH)6Br2", "space_group": "R-3m", "property": "relaxed structure and formation energy", "method": {"name": "r²SCAN+U (U = 2.4 eV on Ni)", "program": "dft", "known_error": "On oxides and halides with a U in our tests, it missed measured formation enthalpies by 0.03 eV per atom and volumes by 1% on average. Its competing phases and elements may have used any of our builds. Put on one zero, their energies agreed within 0.13 meV per atom in nine of ten, but about one magnetic run in fifty ended in another state."}, "notes": ["A learned potential took the relaxation's first steps, and DFT finished it. No distortion of lower symmetry was looked for, except any that an order of spins or orbitals brings, so the crystal may be unstable against one.", "The hull is built from a list of measured and predicted phases of these elements, in the same method. Most of those were relaxed by a learned potential and then loosely by DFT, which in a few left the potential's cell as it was.", "The energies of the metals with a U, and of O₂, F₂ and Cl₂, each have a shift that is fitted to measured formation enthalpies.", "The formation energy leaves out zero-point energy, which matters with so much hydrogen.", "Our list of phases has no other structure of this formula, so none was compared.", "r²SCAN binds monovalent Cu in oxides too weakly against divalent Cu and the metal, by about 0.1 eV for each Cu atom in our test against measurement. So it makes Cu₂O unstable against CuO and Cu, though the real one is stable. r²SCAN binds monovalent Cu in halides too weakly against divalent Cu and the metal, by 0.3 to 0.5 eV for each Cu atom in our tests against measurement. So it makes the real CuCl, CuBr and CuI unstable, and halides with less Cu too stable.", "A non-collinear magnetic order, of which none was calculated, may be lower.", "Its gap is called direct or indirect in the zone of the magnetic cell, which is twice as large as the crystal's primitive cell and folds its bands.", "r²SCAN+U can choose the wrong magnetic order, or give one to a crystal that really has none."], "caution": "Some of these results are doubtful; see the notes after them.", "structure": {"cell": {"a": 6.983, "c": 13.986}, "sites": [["Cu", "9d", 0.5, 0, 0.5], ["Ni", "3a", 0, 0, 0], ["O", "18h", 0.1225, 0.8775, 0.1068], ["H", "18h", 0.1366, 0.8634, 0.5872], ["Br", "6c", 0, 0, 0.3126]], "relaxed_in": "r²SCAN+U (U = 2.4 eV on Ni)", "before_relaxation": {"source": "a calculated one from the Open Quantum Materials Database", "space_group": "R-3m", "cell": {"a": 6.894, "c": 13.806}, "sites": [["Cu", "9d", 0.5, 0, 0.5], ["Ni", "3a", 0, 0, 0], ["O", "18h", 0.1251, 0.8749, 0.1051], ["H", "18h", 0.1322, 0.8678, 0.5902], ["Br", "6c", 0, 0, 0.3098]]}}, "values": {"formation_energy_eV_per_atom": -0.962, "energy_above_hull_meV_per_atom": 0, "band_gap_eV": 1.16, "gap_is_direct": false, "least_direct_gap_eV": 1.22, "density_g_per_cm3": 4.31, "volume_Å3_per_atom": 10.94, "magnetic_order": "antiferromagnetic", "kind_of_order_is_decided_in_this_method": true, "net_moment_μB_per_formula_unit": 0.0, "dimensions_of_bonding": 3, "is_polar": false, "nearest_neighbours_Å": {"O–H": 0.98, "Cu–O": 1.99, "Ni–O": 2.1, "H–Br": 2.17}, "neighbours": {"Cu": "4 O at 1.99 Å and 2 Br at 2.87 Å [CuO₄Br₂ octahedron, angles 80 to 100°]", "Ni": "6 O at 2.10 Å [NiO₆ octahedron, angles 75 to 105°]", "O": "1 H at 0.98 Å, 2 Cu at 1.99 Å and 1 Ni at 2.10 Å", "H": "1 O at 0.98 Å, facing 1 Br at 2.17 Å (O–H···Br 163°)", "Br": "3 H at 2.17 Å (bonded to other atoms) and 3 Cu at 2.87 Å"}, "shortest_distances_of_other_pairs_Å": {"Cu–Ni": 3.08, "Cu–Cu": 3.49}, "lowest_mixture_of_other_formulas": [{"formula": "NiBr2·6H2O", "space_group": "C2/m", "share_of_atoms": 0.467, "formation_energy_eV_per_atom": -1.051, "structure_is_by_analogy": true}, {"formula": "CuO", "space_group": "C2/c", "share_of_atoms": 0.267, "formation_energy_eV_per_atom": -0.845, "structure_is_from": "the Materials Project"}, {"formula": "Ni(OH)2", "space_group": "P-3m1", "share_of_atoms": 0.167, "formation_energy_eV_per_atom": -1.164, "structure_is_from": "the Materials Project"}, {"formula": "CuBr2", "space_group": "C2/m", "share_of_atoms": 0.1, "formation_energy_eV_per_atom": -0.443, "structure_is_from": "the Materials Project"}], "energy_above_that_mixture_meV_per_atom": -8}, "notes_on_the_results": {"notes": ["Through its 4 O and 2 Br, Cu shares edges with 4 Cu and 2 Ni. Through its 6 O, Ni shares edges with 6 Cu.", "The formation energy is relative to fcc Cu, Ni's fitted energy, O₂'s fitted energy, H₂ molecules and solid Br₂.", "In its magnetic order, a distortion strains the crystal by up to 0.2% and shifts atoms by up to 0.02 Å, which is averaged out in the structure that is given.", "Occupations of the d shells' natural orbitals, out of 1 for each spin, with U = 2.4 eV on Ni: Ni, majority 1.00 × 4, 0.99 and minority 1.00 × 2, 0.99, 0.14 × 2.", "The crystal has moments on Cu, which has no U, and in our tests on such compounds the gap in r²SCAN+U was typically a third of HSE06's."]}, "run_times": {"relaxation_and_ground_state": ["The learned potential PET-OMat, first guess at the structure, which DFT may not use (18 atoms): 18 s on 4 vCPUs (AMD EPYC).", "r²SCAN+U single point, 7 runs: from 10 s (18 atoms, 4×4×4 k-mesh, spin-polarised, light settings) to 40 s (36 atoms, 32 k-points, spin-polarised, light settings) on 4 vCPUs (Intel Xeon), summing to 2.4 min.", "r²SCAN+U single point, 8 runs (spin-polarised): from 8 s (36 atoms, 32 k-points, light settings) to 31 s (36 atoms, 108 k-points) on 16 vCPUs, summing to 2.4 min.", "r²SCAN+U relaxation, 4 runs (spin-polarised): from 11 s (18 atoms, 98 k-points, 6 steps) to 15 s (36 atoms, 24 k-points, 5 steps) on 16 vCPUs, summing to 50 s.", "r²SCAN+U single point with band energies, 3 runs (36 atoms, 108 k-points, spin-polarised): from 35 s (bands at 10 k-points) to 2.6 min (bands at 80 k-points) on 16 vCPUs, summing to 5.2 min.", "Together these used 2.4 vCPU-hours."]}}